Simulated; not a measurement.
{"formula": "Sr6BiSe4", "space_group": "Cmcm", "property": "relaxed structure and formation energy", "method": {"name": "r²SCAN+rVV10", "program": "dft", "known_error": "On compounds with a large volume per atom in our tests, it missed measured formation enthalpies by 0.06 eV per atom and volumes by 1.7% on average. Its competing phases and elements may have used any of our builds. Put on one zero, their energies agreed within 0.13 meV per atom in nine of ten, but about one magnetic run in fifty ended in another state."}, "notes": ["A learned potential took the relaxation's first steps, and DFT finished it. No distortion of lower symmetry was looked for, except any that an order of spins or orbitals brings, so the crystal may be unstable against one.", "The values with spin–orbit coupling rest on a further run, with no atom moved and the spins started along c. All the others leave it out.", "The hull is built from a list of measured and predicted phases of these elements, in the same method. Most of those were relaxed by a learned potential and then loosely by DFT, which in a few left the potential's cell as it was.", "Without spin–orbit coupling, which lowers free atoms of Tl, Pb, Bi and Po, the cohesive energy is too high.", "A label such as Sr1 counts that element's sites, in the structure's order.", "The formation energy is relative to fcc Sr (ferromagnetic in r²SCAN+rVV10, unlike the real metal; the moments lower that metal by about 8 meV per Sr atom), rhombohedral Bi and trigonal Se.", "Our list of phases has no other structure of this formula, so none was compared.", "r²SCAN+rVV10 can give a metal moments that are too large, or that the real one lacks, and can choose the wrong order."], "caution": "Some of these results are doubtful; see the notes after them.", "values": {"formation_energy_eV_per_atom": -1.958, "energy_above_hull_meV_per_atom": 44, "cohesive_energy_eV_per_atom": 4.23, "band_gap_eV": 0.0, "states_at_fermi_level_per_eV_per_atom": 0.03, "unenhanced_sommerfeld_coefficient_mJ_per_K2_per_mol_of_atoms": 0.06, "density_g_per_cm3": 4.76, "volume_Å3_per_atom": 33.33, "magnetic_order": "ferromagnetic", "kind_of_order_is_decided_in_this_method": false, "net_moment_μB_per_formula_unit": 0.99, "formation_energy_with_spin_orbit_eV_per_atom": -1.952, "band_gap_with_spin_orbit_eV": 0.0, "states_at_fermi_level_with_spin_orbit_per_eV_per_atom": 0.04, "dimensions_of_bonding": 3, "is_polar": false, "nearest_neighbours_Å": {"Sr–Se": 3.05, "Sr–Bi": 3.35}, "neighbours": {"Sr1": "6 Se (2 at 3.05 and 4 at 3.16 Å) [SrSe₆ octahedron]", "Sr2": "2 Se at 3.06 Å and 2 Bi at 3.35 Å [SrSe₂Bi₂, with angles of 85, 105 and 139°]", "Sr3": "5 Se (2 at 3.10, 2 at 3.14 and 1 at 3.15 Å) and 1 Bi at 4.00 Å [SrSe₅ square pyramid]", "Sr4": "3 Se (1 at 3.08 and 2 at 3.14 Å) and 2 Bi at 3.42 Å [SrSe₃, with angles of 90 and 92°]", "Bi": "8 Sr (2 at 3.35, 4 at 3.42 and 2 at 4.00 Å) [1 more Sr at 4.78 Å]", "Se1": "6 Sr at 3.05 to 3.14 Å", "Se2": "6 Sr at 3.08 to 3.16 Å"}, "shortest_distances_of_other_pairs_Å": {"Sr–Sr": 3.81}, "lowest_mixture_of_other_formulas": [{"formula": "SrSe", "space_group": "Fm-3m", "share_of_atoms": 0.727, "formation_energy_eV_per_atom": -2.388, "structure_is_from": "the Materials Project"}, {"formula": "Sr5Bi3", "space_group": "P6_3/mcm", "share_of_atoms": 0.242, "formation_energy_eV_per_atom": -1.096, "structure_is_from": "the Materials Project"}, {"formula": "Sr", "share_of_atoms": 0.03}], "energy_above_that_mixture_meV_per_atom": 44}, "structure": {"cell": {"a": 4.515, "b": 14.52, "c": 22.371}, "sites": [["Sr", "4a", 0, 0, 0], ["Sr", "4c", 0, 0.1673, 0.25], ["Sr", "8f", 0, 0.2713, 0.5861], ["Sr", "8f", 0, 0.4574, 0.1648], ["Bi", "4c", 0, 0.8381, 0.25], ["Se", "8f", 0, 0.0929, 0.122], ["Se", "8f", 0, 0.3624, 0.0419]], "relaxed_in": "r²SCAN+rVV10", "before_relaxation": {"source": "a calculated one from the Alexandria database", "space_group": "Cmcm", "cell": {"a": 4.552, "b": 14.653, "c": 22.612}, "sites": [["Sr", "4a", 0, 0, 0], ["Sr", "4c", 0, 0.1687, 0.25], ["Sr", "8f", 0, 0.272, 0.5852], ["Sr", "8f", 0, 0.4576, 0.1643], ["Bi", "4c", 0, 0.839, 0.25], ["Se", "8f", 0, 0.0931, 0.1223], ["Se", "8f", 0, 0.3623, 0.042]]}}, "notes_on_the_results": {"notes": ["The states at the Fermi level are averaged over about 0.1 eV. Its bands overlap so little that this average may be what gives it most of them, so they and the Sommerfeld coefficient are only rough.", "Through its 2 to 6 Se, each Sr shares edges with 0 to 12 Sr, and corners with 6 to 10 Sr (Sr–Se–Sr 86 to 179°). That count leaves out Bi.", "The magnetic order is undecided, since a rougher run with opposed spins, which are slight within the atomic spheres, ended near or below parallel spins and wasn't followed up.", "Any gap is under 0.05 eV, as the valence and conduction bands touch or nearly do.", "With spin–orbit coupling it has no gap, as the valence and conduction bands, of both spins together, overlap by at least 0.02 eV. Without it there is none, as they touch.", "Its bands, in r²SCAN+rVV10, touch or overlap only slightly, and that functional can close a real gap."]}, "run_times": {"relaxation_and_ground_state": ["The learned potential PET-MAD, first guess at the structure, which DFT may not use (22 atoms): 10 s on 4 vCPUs (AMD EPYC).", "r²SCAN+rVV10 single point, 12 runs: from 10 s (22 atoms, 48 k-points, spin-polarised, light settings) to 70 s (44 atoms, 24 k-points, spin-polarised, light settings) on 16 vCPUs, summing to 6.8 min.", "r²SCAN+rVV10 relaxation, 2 runs (22 atoms, 54 k-points, 5 steps): 32 s (spin-polarised) and 42 s on 16 vCPUs.", "r²SCAN+rVV10 single point with band energies, 3 runs (22 atoms, 160 k-points, spin-polarised): from 34 s (bands at 19 k-points) to 57 s (bands at 1 k-point) on 16 vCPUs, summing to 2.5 min.", "r²SCAN+rVV10 single point with density of states (22 atoms, 40 k-points, 320-point k-mesh for the density of states, spin-polarised): 34 s on 16 vCPUs (AMD EPYC).", "r²SCAN+rVV10+SOC single point with density of states (22 atoms, 40 k-points, 320-point k-mesh for the density of states): 29 min on 16 vCPUs (Intel Xeon).", "r²SCAN+rVV10+SOC single point with band energies (22 atoms, 40 k-points, bands at 15 k-points): 2.5 min on 16 vCPUs (Intel Xeon).", "Together these used 11 vCPU-hours."]}}